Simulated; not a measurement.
{"film": "MoSi2", "face": "tetragonal MoSi₂(112)", "precursor": "MoCl4", "co_reactants": ["SiH2I2"], "about": "A calculated cycle of thermal atomic layer deposition (ALD), in growth on one face of the film itself, so it says nothing of nucleation on another material. Its values are calculated, and use a measurement only where they say so. The precursor and the process may never have been tried, and volatility wasn't calculated. * marks an adsorbed species, (g) a gas and (s) a solid. Formulas show which atoms are joined, and no multiple bonds.", "caveat": "In rev-vdW-DF2's tests of this slab with Cl, CO and an adatom, a finer k-mesh than the energies' moved an energy of adsorption by up to 0.02 eV (1.8%), a wider cell (where the site was the same) by 0.03 eV (2.3%), and more held layers by 0.09 eV (7.4%), where the percentages are of those energies' mean size. Its outer atoms shift off their symmetric places, in patterns that lie within 0.02 eV a cell of one another. The film is taken to be this form of the crystal, though it may grow in another, or be amorphous.", "series": ["Thermal ALD on tetragonal MoSi₂(112) with SiH2I2, in which the metal's precursor changes", "Thermal ALD on tetragonal MoSi₂(112) from MoCl4, in which the co-reactant changes", "Thermal ALD from MoCl4 and SiH2I2, in which the film or its face changes"], "conditions": "MoCl4 at 10 Pa for 2 s, then SiH2I2 at 100 Pa for 10 s, each followed by 5 s in vacuum. Single MoCl4 units are in equilibrium with larger molecules, which are taken to land as such units with no barrier.", "method": {"slab": "The slab was cut from the crystal at rev-vdW-DF2's lattice (a = 3.215, c = 7.867 Å), and is 8.3 Å thick, with its lowest 57% of atoms held and Si outermost. In rev-vdW-DF2 it had the lowest surface energy of 19 endings of 9 low-index faces that aren't polar, each in its smallest cell, at chemical potentials midway between those of the film's equilibria with its two neighbouring solids.", "dft": "Plane-wave PAW DFT in our DFT code. Each adsorbed fragment and each step was calculated alone on a slab about 11 to 14 Å wide. Learned potentials proposed poses and paths, and rev-vdW-DF2 gave the structures and the adsorbates' harmonic vibrations. r²SCAN+rVV10, optB88-vdW and RPBE are single points on those. optB88-vdW is close kin to rev-vdW-DF2, so their agreement shows little. RPBE has no dispersion, and can leave a molecule unbound on those structures, which acts as a false barrier to its landing, so its kinetics means little for bulky precursors.", "network": "The steps were listed by rule: the loss of each ligand, the scissions of small fragments, chosen transfers of H and of ligands, and the ways to volatile products. A step outside that list may be faster. A metal complex or silane that any of our cycles doses is taken only in the pose in which it lands, even where a step makes it on the face. Some have a form that is lower by 0.2 to about 2 eV, so such a step can be far too slow.", "rates": "Harmonic transition-state theory, on the adsorbates' own modes less a saddle's lowest, with those under 50 cm⁻¹ raised to that, and ideal gases with their full entropy. There's no tunnelling, and equivalent paths count once. Diffusion and a molecule's landing in its adsorbed state are assumed to have no barrier. An atom joins or leaves a solid, with no barrier, as a bare adatom. On a flat face a lone one usually lies well above the solid, so the last ligand may leave more easily at a real step or island. A metal atom can also do so with one of the face's O, as at a kink, and in a further run with one halogen. Either can give etching, which may or may not be real. Where DFT's layers of a compound film's own elements, or of Al or Zn, gather into islands, atoms also pass straight between those and the solids, which can speed etching as well as growth, though a step's values are a lone adatom's. Other atoms first have to leave theirs.", "simulation": "Our own mean-field rate equations, with 15 sites a nm² and nothing fitted to measurements, ran from the clean face for up to 100 cycles. Residues can go on building up for thousands, so even a growth that isn't marked as still changing may later fall, or stop. By-products never return, one with a metal, Si or B but no C or H leaves no faster than its vapour pressure in that functional allows (where it isn't also a reactant, and the calculated solids and 100 Pa of O2 can make it up; RPBE's is often many powers of ten above the others', and can give false etching), and the face keeps its structure. In a cycle, residues stay on top and block the face, and a solid that their chemical potentials favour is only noted. The precursor was also run by itself, on the steps that all its cycles on this face share, and once more with its metal's carbides, nitrides, oxides and phosphides free to grow and one atomic layer of the film within reach. Any carbon of its own can also become graphite, with no barrier, in a third such run, and in no other. In those three its own O, and its N except on a nitride, are crowded as its other fragments are. No other solid has a surface of its own, so the model can miss the growth of an oxide that ends a real window. The cycles ended sooner only where they repeated exactly, or were very slow to integrate. Any others are marked as still changing if their deposit varied by over 5% plus 0.005 atoms a nm² in the last 30, unless they swing. A swing's mean can depend on the time steps. The metal and each calculated compound of the film's two elements can grow, with no barrier to nucleation or to mixing, though a bare metal atom reaches a compound only through its pure solid, and one atomic layer of the earlier film can react in each cycle, or in the whole of a reactant's run by itself. Many windows rest on that depth. Si or B that nothing takes up stays adsorbed, so its dose limits itself by assumption. Bare foreign adatoms that are under 1e-20 a site name no solid, unless the face also holds islands of them, or bare carbon chains.", "crowding": "A fragment's binding weakens as in DFT's layers of it, or of one with the same two or more atoms other than H, and steeply beyond the densest, which a small cell can make too sharp for a large ligand. Any other, and NH3, is raised by the layer's spreading pressure times its van der Waals footprint, and if it's volatile by at most its binding. Any attraction in DFT's layers is left out, unless single atoms gather into islands. A gas with a calculated vapour pressure counts as volatile above 1e-4 Pa, a sharp switch that can itself start or stop the growth. Only this cycle's own layers lend their curves, so another cycle on this face may crowd the same fragment differently. A molecule that may lie on top of the layer takes almost no room, so one that evaporates slowly can pile up past a layer. A metal complex's saddle is raised as its reactants are, and any other by the mean of its two sides. There are no hydrogen bonds between unlike species, so NH3 and H2O are hindered too much. In 5678 of our rev-vdW-DF2 calculations of a fragment or a saddle in a layer of another, made after this rule was chosen, the mean rise was 0.52 eV, and 0.80 eV by this rule, whose mean error was 0.50 eV (77% of the rises' mean size). 40% of those layers were of O, CO, Cl or F, and 75% on pure metals. A full layer can jam, since a step's products need their whole size in it, which can give a false lack of growth. Growth can be very sensitive to those sizes: making one residue 7% smaller cut one cycle's a hundredfold, and giving fragments that differ only in H their own sizes, in place of one, moved some onsets by over 200 K, in several functionals alike. The model also assumes that H crowds only H, that bare metal atoms crowd only each other, that a co-reactant's own O, N, halogen, Si, B, Al or Zn species crowd only each other (but for O beside a halide or oxide precursor), and that all the rest crowd each other. In DFT's layers those groups do crowd each other. The assumption stands in for a real layer's defects and for reactions on top of it, so the groups' amounts can add up to more than a real face holds. One further run has a single group."}, "checks_against_measurements": ["This model missed our pass mark against published processes (70% of each outcome right, and temperatures within 50 K, better than guessing their median and 75% in order). So did an earlier version, whose cases guided its changes. It ran at its own doses, on flat faces, and is fitted to no case, but wasn't built blind to any. Growth counted, self-limited or not, at any temperature that the paper tried, unless one foreign solid stayed favoured. The figures are rev-vdW-DF2's. Its new cases are too few for a pass. Of 6 processes that grew the metal, it grew it in 3, but all of those are just old cases with one more dose. In 6 that grew an oxide or a nitride, it grew no metal, but nothing else either. For 7 precursors, its temperatures of decomposition were a mean 219 K from the published ones (42% of the absolute temperature; +162 K with its sign), or 120 K (23%; +40 K) if their carbon can become graphite, against 85 K for guessing their median. Many of the published ones are only upper bounds, and one is disputed. On the old cases, which are no test of the changes, it grew the metal in 19 of the 24 that did (RPBE in 4, and rev-vdW-DF2 in 2 if every adsorbate crowds every other), and wrongly in 3 of the 11 that didn't. It was off by 78 K (16%; +58 K) in 18 lowest reported temperatures of growth, against 47 K for guessing, and by 267 K (50%; +255 K) in 8 of decomposition, or 126 K (24%; +37 K) with graphite, against 86 K. Temperatures outside 50 to 650 °C count as those ends, and without graphite 9 of the 15 precursors didn't decompose below 650 °C. Most of the processes that grew the metal burn the ligands of Ru, Rh or Ir, and none confirms the model's growth from a chloride, or of a silicide or an aluminide.", "Against the tabulated enthalpies of 26 whole reactions of 12 precursors (halides, carbonyls and RuO₄), for each molecule of precursor, the mean absolute error was 1.57 eV (47% of the mean size) in rev-vdW-DF2, 1.59 (47%) in r²SCAN+rVV10, 1.94 (57%) in optB88-vdW and 1.76 (52%) in RPBE. Every one was too far uphill in every method, so the methods' spread doesn't show this error. VASP repeated three of them in all but RPBE, and was a further 0.05 to 0.36 eV uphill (2% to 13% of the error). In rev-vdW-DF2, 93 differences between them of over 0.3 eV (5.1 on average) were 15% off, and 95% had the right sign. So rev-vdW-DF2 missed our pass mark (0.5 eV and 15%). For 3 that burn two precursors' ligands, the mean absolute error was 5.53 eV (8.9% of the mean size) in rev-vdW-DF2, 4.46 (7.1%) in r²SCAN+rVV10, 5.67 (9.1%) in optB88-vdW and 4.88 (7.8%) in RPBE. So rev-vdW-DF2 missed our pass mark (the same).", "Against 15 barriers of small molecules on Ru, Rh, Ir and NiAl, derived from measurements (three are those of functionals that match molecular beams, one of them RPBE), the mean absolute error was 0.41 eV (46% of the mean size) in rev-vdW-DF2, 0.50 (55%) in r²SCAN+rVV10, 0.35 (39%) in optB88-vdW and 0.16 (18%) in RPBE. On average rev-vdW-DF2 put the 7 from the gas 0.56 eV (77%) too low, the 5 splittings on the surface 0.29 eV (31%) too low and the 3 recombinations 0.28 eV (22%) too high. In rev-vdW-DF2, 29 differences between them of over 0.2 eV (0.87 on average) were 58% off, and 86% had the right sign. So rev-vdW-DF2 missed our pass mark (0.2 eV and 25%, with differences under 50% off and 85% right in sign). RPBE met it. Trends between faces are barely tested. No measured case had a halogen, a precursor or a large ligand, or was on Mo or a silicide.", "Against 9 binding energies of H, O and small molecules on Ru, Rh and Ir, derived from measurements, the mean absolute error was 0.33 eV (29% of the mean size) in rev-vdW-DF2, 0.49 (43%) in r²SCAN+rVV10, 0.33 (29%) in optB88-vdW and 0.29 (25%) in RPBE. In rev-vdW-DF2, all of them were too strong. RPBE's error is mostly that of NH₃ and two alkanes, which it binds too weakly or not at all. In rev-vdW-DF2, 7 differences between them of over 0.2 eV (0.61 on average) were 25% off, and 100% had the right sign. So rev-vdW-DF2 missed our pass mark (0.2 eV and 25%, with differences under 50% off and 85% right in sign). Trends between faces are barely tested. No measured case had a halogen, a precursor or a large ligand, or was on Mo or a compound."], "this_network": {"fragments": 48, "steps": {"with a saddle": 61, "with no saddle on their lowest proposed path": 4, "with an estimated top": 2, "dropped, since a fragment of theirs falls apart by itself": 1}, "layers": 8}, "how_steps_are_given": "Each functional's list is the reaction energy and the barrier (electronic, in eV), and log10 of the rate constant per second at 200, 300 and 400 °C. All are for the bare face, and count from reactants that lie apart, so crowding changes them. A rate is the constant times each reactant's coverage, and a landing's is for one site at its dose's pressure. The bonds and the prefactor are rev-vdW-DF2's, and the prefactor goes with the electronic barrier at 300 °C. The lists of fastest steps rank only scissions, chosen transfers and desorption, and not additions or most other reverse steps, which may be faster.", "cycle": {"simulation": "rev-vdW-DF2's at 400 °C", "outcome": "self-limited growth, off the film's composition", "its last cycle's balance for each Mo atom, to two figures, without traces but with side reactions, which an endless supply of gas can make huge": "1.1 MoCl4(g) + 1.3 SiH2I2(g) → 0.33 Mo3Si(s) + 0.14 MoCl3(g) + 0.95 SiCl2(g) + 0.054 H2(g) + 0.32 I2(g) + 2.2 HCl(g) + 0.21 HI(g) + 1.7 I(g)", "route": "One closed route along that cycle's net flows, for one unit of Mo3Si. Others run beside it, so its net reaction needn't be the balance.", "net": {"reaction": "3 MoCl4(g) + 7/2 SiH2I2(g) → Mo3Si(s) + 5/2 SiCl2(g) + 7 HCl(g) + 7 I(g)", "electronic energy, and free energy at 200, 300 and 400 °C with each gas at 1 bar, in eV": {"rev-vdW-DF2": [12.02, 6.69, 5.61, 4.53], "r²SCAN+rVV10": [13.73, 8.4, 7.32, 6.24], "optB88-vdW": [12.9, 7.58, 6.49, 5.42], "RPBE": [12.16, 6.83, 5.75, 4.67]}, "agreement": "The functionals agree on the sign at 300 °C, where they differ by up to 1.71 eV, or 27% of its mean size.", "by_other_methods": {"about": "Enthalpy at 298 K, partly from measurement. The gases and the solid's free atoms are in each method, in Gaussians, with rev-vdW-DF2's vibrations. The atoms condense by their elements' measured enthalpies of sublimation (CRC Handbook, 2000), and a compound forms from its elements in rev-vdW-DF2. It has no spin–orbit coupling, whose lowering of a heavy atom would put deposition further downhill. No rate or simulation uses it. Against the tabulated enthalpies of 12 reductions of gaseous halides and oxides by H₂, the mean absolute error was 0.46 eV (20% of the mean size) in ωB97M-V, 0.55 (23%) in ωB97M(2) and 0.35 (15%) in CCSD(T). So ωB97M-V missed our pass mark (0.5 eV and 15%). On the 26 reactions by which the slabs' methods were checked, the mean absolute error was 0.72 eV (21% of the mean size) in ωB97M-V, 0.85 (25%) in ωB97M(2) and 0.32 (9.4%) in CCSD(T). On the 3 that burn ligands, the mean absolute error was 1.68 eV (2.7% of the mean size) in ωB97M-V, 1.68 (2.7%) in ωB97M(2) and 0.32 (2.1%) in CCSD(T) (on the 1 that gave a value). No scored case had Rh or Ir.", "enthalpy_at_25_°C_eV": {"CCSD(T)": 8.82, "ωB97M-V": 8.24, "ωB97M(2)": 9.83}}}, "doses": [{"dose": "MoCl4", "sum": "3 MoCl4(g) + 3/2 MoCl* → 9/2 MoCl3*", "steps": [{"step": "MoCl4(g) → MoCl4*", "times": "3", "rev-vdW-DF2": [-2.7, 0.0, 3.7, 3.7, 3.6], "r²SCAN+rVV10": [-2.71, 0.0, 3.7, 3.7, 3.6], "optB88-vdW": [-2.69, 0.0, 3.7, 3.7, 3.6], "RPBE": [-1.16, 0.0, 3.7, 3.7, 3.6]}, {"step": "MoCl4* → MoCl2* + 2 Cl*, with no saddle by assumption", "times": "3", "note": "Many starts of MoCl4* fell apart as they relaxed on the learned potential PET-MAD, so the simulation lets it split and rejoin with no saddle, beside any path that has one. DFT didn't test that.", "reaction_energy_eV": {"rev-vdW-DF2": -2.57, "r²SCAN+rVV10": -2.74, "optB88-vdW": -2.44, "RPBE": -2.92}}, {"step": "MoCl* + Cl* → MoCl2*", "times": "3/2", "rev-vdW-DF2": [0.19, 0.89, 2.7, 4.4, 5.5], "r²SCAN+rVV10": [0.13, 0.98, 1.7, 3.5, 4.8], "optB88-vdW": [0.24, 0.92, 2.4, 4.1, 5.3], "RPBE": [0.37, 1.08, 0.7, 2.7, 4.1], "bonds_at_the_saddle": "Mo–Cl 2.90 Å", "log10_prefactor": 12.2}, {"step": "MoCl2* + Cl* → MoCl3*", "times": "9/2", "rev-vdW-DF2": [0.45, 0.67, 5.3, 6.5, 7.4], "r²SCAN+rVV10": [0.57, 0.81, 3.7, 5.3, 6.3], "optB88-vdW": [0.45, 0.67, 5.3, 6.5, 7.4], "RPBE": [0.63, 0.84, 3.5, 5.0, 6.1], "bonds_at_the_saddle": "Mo–Cl 2.80 Å", "log10_prefactor": 12.4}]}, {"dose": "SiH2I2", "sum": "9/2 MoCl3* + 7/2 SiH2I2(g) → Mo3Si(s) + 3/2 MoCl* + 5/2 SiCl2(g) + 7 HCl(g) + 7 I(g)", "steps": [{"step": "MoCl3* → MoCl2* + Cl*", "times": "9/2", "rev-vdW-DF2": [-0.45, 0.22, 10.1, 10.5, 10.8], "r²SCAN+rVV10": [-0.57, 0.24, 9.8, 10.3, 10.6], "optB88-vdW": [-0.45, 0.21, 10.1, 10.5, 10.8], "RPBE": [-0.63, 0.21, 10.2, 10.6, 10.8], "bonds_at_the_saddle": "Mo–Cl 2.80 Å", "log10_prefactor": 12.4}, {"step": "SiH2I2(g) → SiH2I2*", "times": "7/2", "rev-vdW-DF2": [-0.64, 0.0, 4.7, 4.6, 4.6], "r²SCAN+rVV10": [-0.65, 0.0, 4.7, 4.6, 4.6], "optB88-vdW": [-0.71, 0.0, 4.7, 4.6, 4.6], "RPBE": [0.17, 0.17, -1.6, -1.0, -0.6]}, {"step": "SiH2I2* → SiHI2* + H*", "times": "7/2", "rev-vdW-DF2": [-1.22, 0.23, 10.7, 11.0, 11.2], "r²SCAN+rVV10": [-1.36, 0.29, 10.0, 10.4, 10.7], "optB88-vdW": [-1.23, 0.26, 10.3, 10.7, 11.0], "RPBE": [-1.18, 0.32, 9.7, 10.2, 10.5], "bonds_at_the_saddle": "Si–H 1.58 Å", "log10_prefactor": 13.0}, {"step": "SiHI2* → SiHI* + I*", "times": "7/2", "rev-vdW-DF2": [-0.49, 0.01, 12.3, 12.3, 12.3], "r²SCAN+rVV10": [-0.57, 0.09, 11.4, 11.5, 11.7], "optB88-vdW": [-0.42, 0.15, 10.8, 11.0, 11.2], "RPBE": [-0.45, 0.17, 10.5, 10.8, 11.0], "bonds_at_the_saddle": "Si–I 2.75 Å", "log10_prefactor": 12.3}, {"step": "SiHI* → SiH* + I*", "times": "7/2", "rev-vdW-DF2": [-0.33, 0.13, 11.6, 11.8, 12.0], "r²SCAN+rVV10": [-0.4, 0.18, 11.0, 11.3, 11.6], "optB88-vdW": [-0.25, 0.2, 10.8, 11.2, 11.4], "RPBE": [-0.38, 0.17, 11.2, 11.5, 11.7], "bonds_at_the_saddle": "Si–I 2.96 Å", "log10_prefactor": 12.9}, {"step": "SiH* → Si* + H*", "times": "7/2", "rev-vdW-DF2": [-0.4, 0.44, 8.8, 9.6, 10.1], "r²SCAN+rVV10": [-0.34, 0.53, 7.9, 8.8, 9.5], "optB88-vdW": [-0.42, 0.46, 8.6, 9.4, 10.0], "RPBE": [-0.44, 0.44, 8.8, 9.6, 10.1], "bonds_at_the_saddle": "Si–H 1.57 Å", "log10_prefactor": 13.4}, {"step": "I* → I(g)", "times": "7", "rev-vdW-DF2": [2.72, 2.72, -14.5, -9.6, -6.1], "r²SCAN+rVV10": [2.79, 2.79, -15.4, -10.2, -6.7], "optB88-vdW": [2.73, 2.73, -14.7, -9.7, -6.2], "RPBE": [2.32, 2.32, -10.3, -6.1, -3.2], "log10_prefactor": 14.3}, {"step": "MoCl2* + H* → MoCl* + HCl*", "times": "7", "rev-vdW-DF2": [1.56, 1.74, -4.6, -1.4, 0.9], "r²SCAN+rVV10": [1.81, 1.94, -6.8, -3.1, -0.6], "optB88-vdW": [1.56, 1.74, -4.7, -1.4, 0.9], "RPBE": [1.36, 1.67, -3.9, -0.8, 1.4], "bonds_at_the_saddle": "Mo–Cl 3.10 Å, Cl–H 1.31 Å", "log10_prefactor": 13.9}, {"step": "MoCl* → Mo* + Cl*", "times": "3", "rev-vdW-DF2": [0.62, 1.07, 1.0, 2.9, 4.3], "r²SCAN+rVV10": [0.63, 1.17, -0.2, 2.0, 3.5], "optB88-vdW": [0.62, 1.07, 1.0, 2.9, 4.3], "RPBE": [0.61, 1.15, 0.1, 2.2, 3.7], "bonds_at_the_saddle": "Mo–Cl 2.97 Å", "log10_prefactor": 12.3}, {"step": "MoCl* + Cl* → MoCl2*", "times": "5/2", "values": "as above"}, {"step": "HCl* → HCl(g)", "times": "7", "rev-vdW-DF2": [0.27, 0.27, 11.5, 11.9, 12.1], "r²SCAN+rVV10": [0.29, 0.29, 11.3, 11.7, 12.0], "optB88-vdW": [0.3, 0.3, 11.2, 11.6, 11.9], "RPBE": [-0.01, 0.0, 13.0, 13.1, 13.1], "log10_prefactor": 14.2}, {"step": "Cl* + Si* → SiCl*", "times": "5/2", "rev-vdW-DF2": [0.59, 0.89, 3.0, 4.7, 5.8], "r²SCAN+rVV10": [0.56, 1.07, 1.0, 3.0, 4.4], "optB88-vdW": [0.61, 0.84, 3.6, 5.1, 6.2], "RPBE": [0.62, 0.97, 2.2, 4.0, 5.2], "bonds_at_the_saddle": "Si–Cl 2.22 Å", "log10_prefactor": 12.5}, {"step": "SiCl* + Cl* → SiCl2*", "times": "5/2", "rev-vdW-DF2": [0.26, 0.56, 6.3, 7.3, 8.1], "r²SCAN+rVV10": [0.31, 0.68, 5.0, 6.3, 7.1], "optB88-vdW": [0.18, 0.5, 6.9, 7.8, 8.5], "RPBE": [0.37, 0.69, 4.9, 6.2, 7.1], "bonds_at_the_saddle": "Cl–Si 2.32 Å", "log10_prefactor": 12.2}, {"step": "SiCl2* → SiCl2(g)", "times": "5/2", "rev-vdW-DF2": [2.14, 2.14, -4.7, -1.0, 1.7], "r²SCAN+rVV10": [2.51, 2.51, -8.7, -4.2, -1.1], "optB88-vdW": [2.11, 2.11, -4.4, -0.7, 1.8], "RPBE": [1.42, 1.42, 3.0, 5.4, 7.0], "log10_prefactor": 17.9}, {"step": "Mo* → Mo(s)", "times": "3", "reaction_energy_eV": {"rev-vdW-DF2": -0.7, "r²SCAN+rVV10": -0.64, "optB88-vdW": -0.71, "RPBE": -0.48}}, {"step": "3 Mo(s) + Si* → Mo3Si(s)", "reaction_energy_eV": {"rev-vdW-DF2": -1.25, "r²SCAN+rVV10": -1.47, "optB88-vdW": -1.17, "RPBE": -1.26}}]}]}, "competing_reactions": {"fastest_steps_of_each_reactant_and_ligand": {"MoCl4*": [{"step": "MoCl4* → MoCl2* + 2 Cl*, with no saddle by assumption", "values": "as above"}, {"step": "MoCl4* → MoCl3* + Cl*", "rev-vdW-DF2": [-2.12, 0.05, 12.2, 12.3, 12.4], "r²SCAN+rVV10": [-2.17, 0.02, 12.5, 12.5, 12.6], "optB88-vdW": [-1.99, 0.04, 12.3, 12.4, 12.5], "RPBE": [-2.29, 0.0, 13.0, 13.1, 13.1], "bonds_at_the_saddle": "Mo–Cl 3.06 Å", "log10_prefactor": 12.8}, {"step": "MoCl4* + SiI3* → MoCl3* + SiClI3*", "note": "In DFT further bonds parted beyond its top.", "rev-vdW-DF2": [0.39, 8.6, 9.3, 9.8], "r²SCAN+rVV10": [-1.59, 0.6, 6.3, 7.4, 8.2], "optB88-vdW": [-1.61, 0.4, 8.5, 9.2, 9.8], "RPBE": [-1.72, 0.65, 5.8, 7.0, 7.9], "bonds_at_the_saddle": "Mo–Cl 2.40 Å, Cl–Si 2.96 Å", "log10_prefactor": 12.7}, {"step": "MoCl4* → MoCl4(g)", "rev-vdW-DF2": [2.7, 2.7, -10.2, -5.4, -2.0], "r²SCAN+rVV10": [2.71, 2.71, -10.3, -5.5, -2.1], "optB88-vdW": [2.69, 2.69, -10.1, -5.3, -1.9], "RPBE": [1.16, 1.16, 6.2, 8.2, 9.5], "log10_prefactor": 18.4}], "SiH2I2*": [{"step": "SiH2I2* → SiH2I2(g)", "rev-vdW-DF2": [0.64, 0.64, 10.6, 11.6, 12.3], "r²SCAN+rVV10": [0.65, 0.65, 10.5, 11.5, 12.2], "optB88-vdW": [0.71, 0.71, 9.9, 11.0, 11.7], "RPBE": [-0.17, 0.0, 13.0, 13.1, 13.1], "log10_prefactor": 17.2}, {"step": "SiH2I2* → SiHI2* + H*", "values": "as above"}, {"step": "SiH2I2* → SiH2I* + I*", "rev-vdW-DF2": [-1.33, 0.18, 10.6, 10.9, 11.1], "r²SCAN+rVV10": [-1.47, 0.22, 10.2, 10.5, 10.8], "optB88-vdW": [-1.35, 0.23, 10.1, 10.5, 10.7], "RPBE": [-1.36, 0.19, 10.5, 10.8, 11.0], "bonds_at_the_saddle": "Si–I 2.63 Å", "log10_prefactor": 12.5}]}, "the_precursor_alone": {"about": "One dose and purge of the precursor on the clean face at 400 °C, in rev-vdW-DF2's simulation.", "gases_given_off_less_taken_up_per_nm2": {"SiCl2(g)": 6.8, "MoCl4(g)": -5.9, "SiCl4(g)": 0.11, "MoCl3(g)": 0.025}, "left_on_each_nm2": {"MoCl3*": 1.6, "MoCl2*": 1.1, "MoCl*": 0.6, "SiCl3*": 0.53, "Cl*": 0.39}, "one_of_its_routes": "3/10 MoSi2(s) + MoCl4(g) → 1/10 Mo3Si(s) + MoCl3* + 1/2 SiCl2(g)", "steps": [{"step": "MoCl4(g) → MoCl4*", "values": "as above"}, {"step": "MoCl4* → MoCl2* + 2 Cl*, with no saddle by assumption", "values": "as above"}, {"step": "MoCl2* + Cl* → MoCl3*", "values": "as above"}, {"step": "5/7 MoSi2(s) → 1/7 Mo5Si3(s) + Si*", "times": "0.42", "reaction_energy_eV": {"rev-vdW-DF2": 0.59, "r²SCAN+rVV10": 0.69, "optB88-vdW": 0.53, "RPBE": 0.58}}, {"step": "3/4 Mo5Si3(s) → 5/4 Mo3Si(s) + Si*", "times": "0.08", "reaction_energy_eV": {"rev-vdW-DF2": 0.75, "r²SCAN+rVV10": 0.87, "optB88-vdW": 0.73, "RPBE": 0.77}}, {"step": "Cl* + Si* → SiCl*", "times": "1/2", "values": "as above"}, {"step": "SiCl* + Cl* → SiCl2*", "times": "1/2", "values": "as above"}, {"step": "SiCl2* → SiCl2(g)", "times": "1/2", "values": "as above"}]}, "by_thermodynamics": {"about": "Each reactant's most favourable overall reaction by itself or with the film, whatever its rate, among the calculated solids and this network's gases, by rev-vdW-DF2's free energy at 300 °C.", "MoCl4": {"reaction": "8/7 MoSi2(s) + MoCl4(g) → 3/7 Mo5Si3(s) + SiCl4(g)", "electronic energy, and free energy at 200, 300 and 400 °C with each gas at 1 bar, in eV": {"rev-vdW-DF2": [-2.18, -2.01, -1.98, -1.94], "r²SCAN+rVV10": [-2.03, -1.86, -1.82, -1.79], "optB88-vdW": [-2.17, -2.0, -1.96, -1.93], "RPBE": [-1.78, -1.61, -1.58, -1.54]}, "agreement": "The functionals agree on the sign at 300 °C, where they differ by up to 0.40 eV, or 22% of its mean size."}, "SiH2I2": {"reaction": "SiH2I2(g) → 1/2 Si(s) + 1/2 SiI4(g) + H2(g)", "electronic energy, and free energy at 200, 300 and 400 °C with each gas at 1 bar, in eV": {"rev-vdW-DF2": [-0.11, -0.29, -0.32, -0.35], "r²SCAN+rVV10": [-0.06, -0.24, -0.27, -0.3], "optB88-vdW": [-0.1, -0.27, -0.3, -0.34], "RPBE": [0.06, -0.11, -0.14, -0.17]}, "agreement": "The functionals agree on the sign at 300 °C, where they differ by up to 0.18 eV, or 70% of its mean size."}}, "decomposition_in_the_gas": {"method": "Single points in Gaussian bases in our DFT code, on PBE0-D3(BJ) structures, for the single steps that a search with the learned potential OrbMol-v2 found likeliest. Saddles have transition-state theory's rates, and bonds that break without one a ceiling, from rejoining at every collision. The rates are for 10 Pa of the vapour in 100 Pa of N2, and are forward ones alone, so less is lost where the products rejoin. Surfaces, chains and routes of several steps aren't counted, and can be far faster. Against 5 measured rates of silanes' and aluminium alkyls' eliminations at high pressure, the rates were off by a mean factor of 18.1 in ωB97M-V, 19.8 in PBE0-D3(BJ) and 86.0 in r²SCAN-D4. As free-energy barriers, in ωB97M-V, 8 differences between them of over 0.2 eV (0.68 on average) were 29% off, and 100% had the right sign. So ωB97M-V missed our pass mark (tenfold, with differences under 50% off and 85% right in sign). No transition metal's rate was checked, nor the slowing at low pressure. These rates aren't in the simulation.", "MoCl4": {"fastest_at_400_°C": "MoCl4 → MoCl3 + Cl", "log10 of a ceiling on the calculated channels' forward rate per second at 200, 300 and 400 °C": {"ωB97M-V": [-19.1, -13.3, -9.4], "PBE0-D3(BJ)": [-20.2, -14.2, -10.2], "r²SCAN-D4": [-22.6, -16.1, -11.7], "ωB97M(2)": [-20.0, -14.1, -10.0], "CCSD(T)": [-18.8, -13.1, -9.2]}}, "SiH2I2": {"fastest_at_400_°C": "SiH2I2 → SiHI + HI", "log10 of the calculated channels' forward rate per second at 200, 300 and 400 °C": {"ωB97M-V": [-13.2, -8.7, -5.7], "PBE0-D3(BJ)": [-14.2, -9.5, -6.2], "r²SCAN-D4": [-14.1, -9.3, -6.1], "ωB97M(2)": [-13.8, -9.3, -6.1], "CCSD(T)": [-13.5, -9.0, -5.8]}}}}, "simulated_growth": {"about": "Simulated every 25 °C. Growth is the metal's atoms a nm² in the last cycle, and counts from 0.15. It's unlimited, as in chemical vapour deposition, if it's over 30 or if a dose of the precursor by itself still deposits over a quarter as much after 200 to 1,900 s of it, on the shared steps, which lack any traps or routes that this cycle's add. That deposit may then still be changing, by tenfold or more. What one reactant deposits otherwise is named at about that share, and etching is a net loss of the metal. Such rates assume an endless supply of gas. Self-limited growth needn't be saturated, since the cycle may clear the residues that stop a reactant by itself. A window is where growth is self-limited, the metal's share of the deposit is within 9 at.% of the film's, the precursor doesn't go on depositing with its residues, and no foreign solid is named. One is named only if it's favoured at the end of every dose (in unlimited growth, of the precursor's), among the elements and the incomplete set of compounds, nearly all binary, that were calculated. The face also has to hold over one atom a nm² of each of its foreign elements, even if only in whole ligands, so a solid may be favoured within a window too. Of several, the one that gains most for each of its atoms is named, though another may be more stable. All four functionals put every checked deposition from a halide, a carbonyl or RuO4 too far uphill, by about half of its enthalpy's mean size, so a lack of growth, or etching, may be false even where they agree.", "doubt": "Up to 400 °C the film is etched as MoCl3 in only some functionals (375 to 400 °C in RPBE), so that may be their error. At 375 °C that gas's vapour pressure is about 1e-4 Pa in rev-vdW-DF2, 1e-5 Pa in r²SCAN+rVV10, 1e-5 Pa in optB88-vdW and 1e8 Pa in RPBE.", "rev-vdW-DF2": {"outcomes": {"50 to 375 °C": "no growth of MoSi2", "400 to 475 °C": "self-limited growth, off the film's composition", "500 °C": "self-limited growth, off the film's composition; a dose converts or removes nearly all of the main solid within reach, so the amounts may depend on that assumed depth", "525 to 650 °C": "self-limited growth; a dose converts or removes nearly all of the main solid within reach, so the amounts may depend on that assumed depth"}, "°C": [100, 150, 200, 250, 300, 350, 400], "Mo in a cycle": [0, 0.0088, 0, 0, 0, 0.029, 0.17], "Si in a cycle": [0, -0.019, 0, 0, 0, 0.0097, 0.058], "Mo from the precursor alone": [0.023, 0, 0.0057, 0, 0, 0.0084, 0], "at_375_°C_where_the_cycles_give_no_growth": {"left_on_each_nm2": {"MoI2*": 2.5, "MoCl2*": 1.4, "MoCl3*": 1.2, "MoCl*": 0.77}, "most_limiting_step": "SiH2I2* → SiHI2* + H*, in the dose and purge of SiH2I2. Its barrier on the bare face is 0.23 eV. Made ten times faster both ways, it raises the growth a few cycles later from 0.075 to 0.22, the most of 23 tried that pile up no residue. Over the last 20 of 200 more cycles the mean growth is 0.22 with that haste, and 0.075 without."}}, "r²SCAN+rVV10": {"outcomes": {"50 to 475 °C": "no growth of MoSi2", "500 °C": "self-limited growth, off the film's composition", "525 to 550 °C": "self-limited growth, off the film's composition; a dose converts or removes nearly all of the main solid within reach, so the amounts may depend on that assumed depth", "575 to 600 °C": "self-limited growth; a dose converts or removes nearly all of the main solid within reach, so the amounts may depend on that assumed depth", "625 to 650 °C": "etching; a dose converts or removes nearly all of the main solid within reach, so the amounts may depend on that assumed depth"}, "°C": [100, 150, 200, 250, 300, 350, 400], "Mo in a cycle": [0, 0, 0, 0.0081, 0, 0.0069, 0.016], "Si in a cycle": [0, 0, 0, -0.026, 0, -0.0057, 0.006], "Mo from the precursor alone": [0, 0, 0, 0.0065, 0, 0, -0.029], "still_changing_in_the_last_cycle": "275 °C", "at_400_°C_where_the_cycles_give_no_growth": {"left_on_each_nm2": {"MoI2*": 3.0, "MoCl2*": 2.6, "MoCl*": 0.46, "MoCl3*": 0.43}, "most_limiting_step": "I* → I(g), in the dose and purge of SiH2I2. Its barrier on the bare face is 2.79 eV. Made ten times faster both ways, it raises the growth a few cycles later from 0.016 to 0.088, the most of 22 tried that pile up no residue. Over the last 20 of 200 more cycles the mean growth is 0.088 with that haste, and 0.016 without."}}, "optB88-vdW": {"outcomes": {"50 to 75 °C": "no growth of MoSi2", "100 °C": "no growth of MoSi2, with solid MoCl2 favoured", "125 °C": "no growth of MoSi2", "150 to 200 °C": "no growth of MoSi2, with solid MoCl2 favoured", "225 to 375 °C": "no growth of MoSi2", "400 to 450 °C": "self-limited growth, off the film's composition", "475 °C": "self-limited growth, off the film's composition; a dose converts or removes nearly all of the main solid within reach, so the amounts may depend on that assumed depth", "500 to 650 °C": "self-limited growth; a dose converts or removes nearly all of the main solid within reach, so the amounts may depend on that assumed depth"}, "°C": [100, 150, 200, 250, 300, 350, 400], "Mo in a cycle": [0, 0, 0, 0, 0, 0.031, 0.2], "Si in a cycle": [0, 0, 0, 0, 0, 0, 0], "Mo from the precursor alone": [0.0083, 0.026, 0, 0, 0, 0.014, -0.017], "still_changing_in_the_last_cycle": "200 °C", "at_375_°C_where_the_cycles_give_no_growth": {"left_on_each_nm2": {"MoI2*": 2.4, "MoCl*": 1.9, "MoCl2*": 1.1, "MoCl3*": 0.74}, "most_limiting_step": "I* → I(g), in the dose and purge of SiH2I2. Its barrier on the bare face is 2.73 eV. Made ten times faster both ways, it raises the growth a few cycles later from 0.086 to 0.22, the most of 23 tried that pile up no residue. Over the last 20 of 200 more cycles the mean growth is 0.22 with that haste, and 0.084 without."}}, "RPBE": {"outcomes": {"50 to 350 °C": "no growth of MoSi2", "375 to 600 °C": "etching", "625 to 650 °C": "etching; a dose converts or removes nearly all of the main solid within reach, so the amounts may depend on that assumed depth"}, "°C": [100, 150, 200, 250, 300, 350, 400], "Mo in a cycle": [0, 0, 0, -0.0074, -0.032, -0.11, -0.23], "Si in a cycle": [0, 0, -0.008, -0.015, -0.063, -0.23, -0.46], "Mo from the precursor alone": [0, 0.014, 0, -0.0093, "etches all within reach", "etches all within reach", "etches all within reach"], "at_350_°C_where_the_cycles_give_no_growth": {"left_on_each_nm2": {"MoCl*": 5.2, "MoI*": 4.3, "H*": 0.061, "Cl*": 0.059}}}, "rev-vdW-DF2, if every adsorbate crowds every other": {"50 to 125 °C": "no growth of MoSi2, with solid MoCl2 favoured", "150 to 500 °C": "no growth of MoSi2", "525 °C": "self-limited growth, off the film's composition", "550 to 650 °C": "self-limited growth; a dose converts or removes nearly all of the main solid within reach, so the amounts may depend on that assumed depth"}, "rev-vdW-DF2, if a metal atom can join or leave the film with one halogen, as at a kink": {"50 to 125 °C": "no growth of MoSi2, with solid MoCl2 favoured", "150 to 375 °C": "no growth of MoSi2", "400 to 475 °C": "self-limited growth, off the film's composition", "500 °C": "self-limited growth, off the film's composition; a dose converts or removes nearly all of the main solid within reach, so the amounts may depend on that assumed depth", "525 to 650 °C": "self-limited growth; a dose converts or removes nearly all of the main solid within reach, so the amounts may depend on that assumed depth"}}, "one_simulated_cycle": {"about": "Cycle 14 of rev-vdW-DF2's simulation at 400 °C, on each nm². Only the largest amounts are given.", "doses": [{"dose": "MoCl4", "gases_given_off_less_taken_up": {"MoCl4(g)": -0.2, "SiCl2(g)": 0.063, "I(g)": 0.04, "MoCl3(g)": 0.024, "I2(g)": 0.0096}, "left_after_its_purge": {"MoI2*": 2.6, "MoCl2*": 1.3, "MoCl3*": 1.3, "MoCl*": 0.88, "MoI*": 0.48, "Cl*": 0.34}, "change_in_solids": {"Mo(s)": 0.14, "Mo3Si(s)": -0.027}}, {"dose": "SiH2I2", "gases_given_off_less_taken_up": {"HCl(g)": 0.39, "I(g)": 0.26, "SiH2I2(g)": -0.22, "SiCl2(g)": 0.1, "I2(g)": 0.045, "HI(g)": 0.036, "H2(g)": 0.0094}, "left_after_its_purge": {"MoI2*": 2.6, "MoCl2*": 1.4, "MoCl*": 1.2, "MoCl3*": 0.79, "Cl*": 0.65, "MoI*": 0.33}, "change_in_solids": {"Mo(s)": -0.14, "Mo3Si(s)": 0.084}}]}, "simulated_window_up_to_400_°C": {"rev-vdW-DF2": "none", "r²SCAN+rVV10": "none", "optB88-vdW": "none", "RPBE": "none", "agreement": "No functional has one.", "rev-vdW-DF2, if every adsorbate crowds every other": "none", "rev-vdW-DF2, if a metal atom can join or leave the film with one halogen, as at a kink": "none", "self-limited growth, without the window's other conditions": {"rev-vdW-DF2": "400 °C", "r²SCAN+rVV10": "none", "optB88-vdW": "400 °C", "RPBE": "none"}}}